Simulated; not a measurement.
{"formula": "La3Cu4Si4", "space_group": "Immm", "property": "electric field gradients and quadrupole couplings", "method": {"name": "r²SCAN", "program": "dft", "known_error": "In our tests on 74 crystals, 83 quadrupole couplings of various elements lay typically 10% from the measured ones, and within 25% four times in five, though small ones can be far off."}, "notes": ["The gradients are for atoms at rest. Vzz is the tensor's principal value of largest size. A coupling is the size of eQVzz/h, for the isotope's tabulated quadrupole moment Q (Stone, IAEA, INDC(NDS)-0833, 2021). A site's number counts its element's sites in the structure's order."], "caution": "Some of these results are doubtful; see the notes after them.", "structure": {"cell": {"a": 4.189, "b": 4.272, "c": 23.859}, "sites": [["La", "2a", 0, 0, 0], ["La", "4j", 0.5, 0, 0.1527], ["Cu", "4i", 0, 0, 0.2498], ["Cu", "4j", 0.5, 0, 0.4025], ["Si", "4i", 0, 0, 0.4492], ["Si", "4j", 0.5, 0, 0.3025]], "relaxed_in": "r²SCAN", "starting_structure": "a calculated one from the Alexandria database"}, "values": {"sites": {"La1": {"Vzz_1e21_V_per_m2": 4.87, "asymmetry": 0.43, "isotope": "139La", "quadrupole_coupling_size_MHz": 24.2, "highest_NQR_line_MHz": 5.09}, "La2": {"Vzz_1e21_V_per_m2": -4.17, "asymmetry": 0.26, "isotope": "139La", "quadrupole_coupling_size_MHz": 20.8, "highest_NQR_line_MHz": 4.42}, "Cu1": {"Vzz_1e21_V_per_m2": -1.02, "asymmetry": 0.51, "Vzz_axis": "along c", "isotope": "63Cu", "quadrupole_coupling_size_MHz": 5.42, "highest_NQR_line_MHz": 2.82}, "Cu2": {"Vzz_1e21_V_per_m2": 6.4, "asymmetry": 0.17, "Vzz_axis": "along b", "isotope": "63Cu", "quadrupole_coupling_size_MHz": 34.0, "highest_NQR_line_MHz": 17.1}, "Si1": {"Vzz_1e21_V_per_m2": 2.18, "asymmetry": 0.07}, "Si2": {"Vzz_1e21_V_per_m2": 0.41, "asymmetry": 0.06}}}, "ground_state": {"method": "r²SCAN", "program": "dft", "energy_above_hull_meV_per_atom": 0, "magnetic_order": "none"}, "notes_on_the_results": {"notes": ["By Löwdin's projections, Cu1's d orbitals hold 9.68 electrons, and dxy + dx²−y² − (dxz + dyz)/2 − dz² is +0.01, with z along the axis of Vzz; Cu2's d orbitals hold 9.68 electrons, and dxy + dx²−y² − (dxz + dyz)/2 − dz² is −0.05, with z along the axis of Vzz. These counts move charge from anions to cations, so they compare only between sites with like neighbours, and to about 0.03 electron. A positive imbalance makes Vzz more positive, but uneven p orbitals, which aren't counted, often outweigh it.", "At La1, La2, Si1 and Si2, a coarser mesh of k-points may change the gradient by up to a quarter, or by 0.04 × 10²¹ V/m² where it is small.", "The remaining notes are on the crystal's structure and ground state.", "Learned potentials relaxed some other structures of this formula and put them higher, and DFT didn't calculate them, so one may still be lower."]}, "run_times": {"this_property": ["r²SCAN single point with electric field gradients, 2 runs (11 atoms): 12 s (480 k-points) and 18 s (880 k-points) on 16 vCPUs (AMD EPYC).", "r²SCAN single point (11 atoms, 480 k-points): 14 s on 16 vCPUs (AMD EPYC).", "Together these used 12 vCPU-minutes."]}}